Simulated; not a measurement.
{"formula": "HfTaAl2", "space_group": "P4/mmm", "property": "Bader charges", "method": {"name": "r²SCAN, with Bader's analysis of the density", "program": "our DFT code", "known_error": "In our tests on over 100 crystals, our DFT code's and VASP's mean charges of an element differed by 0.01 e in the median, and by about 0.3 e at most, in perchlorates, where our DFT code's match a calculation with all the electrons."}, "notes": ["A Bader charge is not an oxidation state: in a salt it's usually smaller, and in an alloy it also counts how the atoms share the space.", "Our own script averages the atoms' charges, and gives any maximum of the density on a bond between two like atoms of a non-metal or metalloid to those atoms.", "Electrons between the atoms, as in an electride, count as an atom's unless the density has a maximum there.", "The values leave out spin–orbit coupling."], "values": {"mean_charges_e": {"Hf": 0.91, "Ta": -0.54, "Al": -0.18}, "mean_basin_volumes_Å3": {"Hf": 15.7, "Ta": 22.0, "Al": 16.1}}, "structure": {"cell": {"a": 4.11, "c": 4.143}, "sites": [["Hf", "1a", 0, 0, 0], ["Ta", "1c", 0.5, 0.5, 0], ["Al", "2e", 0, 0.5, 0.5]], "relaxed_in": "r²SCAN", "starting_structure": "a calculated one from the Alexandria database"}, "ground_state": {"method": "r²SCAN", "program": "our DFT code", "energy_above_hull_meV_per_atom": 106, "magnetic_order": "none"}, "run_times": {"this_property": ["Our DFT code, r²SCAN single point with Bader charges (4 atoms, 2,816 k-points): 42 s on 4 vCPUs (Intel Xeon)."]}}